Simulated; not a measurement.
{"material": "YCd3", "space_group": "Cmcm (63)", "method": "Plane-wave PAW DFT in our DFT code, on a perfect, fully ordered crystal, which may really be disordered, or stable only at another pressure or temperature. The main method, r²SCAN, relaxed it at 0 K within its space group, and searched its primitive cell for a lower electronic or magnetic state. Its Fermi surface is in r²SCAN, PBEsol, LAK (the meta-GGA of Lebeda, Aschebrock and Kümmel), HSE06 and r²SCAN with spin–orbit coupling, all from that structure and any moments, with no further search. Spin–orbit coupling is left out unless it's named. The interpolated bands were cut into sheets at a row of energies, for a thermal mean at 295 K, and Chambers's formula was summed over the electrons' semiclassical orbits on them, without magnetic breakdown. Except in any section on phonons, the scattering isn't calculated. Every state is assumed to have either the same mean free path λ or the same relaxation time, whose size then cancels from the weak-field Hall coefficient. In r²SCAN with spin–orbit coupling the sheets are the program's coarser ones, since the run with the usual ones failed. The Hall tensors for assumed scattering in r²SCAN with spin–orbit coupling, at 295 K, and any bands' parts of them, come instead from further runs, in which our own code summed the weak-field limit of Chambers's formula over the sheets' triangles, with no orbits. Those sheets were cut at the usual accuracy, though in r²SCAN with spin–orbit coupling without the program's optional refinement.", "definitions": "The Hall tensor R is that of E = (R B) × J, and is negative for electrons. Its mean is a third of its trace. The Hall density is 1/|eR|, from that mean, and counts the carriers only for a single round pocket. ρλ is the resistivity times an equal path, and its mean is that of the mean conductivity. The Hall mobility is the size of the mean R over the mean resistivity, so in an anisotropic metal it mixes directions. It's left out where the anisotropy is extreme, or puts it above the mobility for every choice of axes. The ballistic conductance is per area of the named plane. x lies along a, y in the plane of a and b, and z at right angles to both.", "tests": "Our tests, as shares of a Hall tensor's largest component (or of 0.5e-10 m³/C, if that is more), for assumed scattering: in the main method, finer meshes and sheets moved about 4,000 metals' tensors at 0 K by a median 0.3%, about one in 100 by over 10%, and the worst by 56%. Our own sum over the triangles stands in for the orbits where the usual sheets failed, where ρλ differs over tenfold between directions, or where the tensors at 0 and 295 K lie very far apart. In PBEsol, VASP with BoltzTraP2 repeated 131 cells of up to 8 atoms within a median 2.5% for equal paths and 5% for equal times, though a tenth were over about 20% off, and the worst 73%. The finer settings moved the mean transverse magnetoresistance at 100 T nm by a median 0.3% of itself and up to 20%, where it's over 0.001%. HSE06's k-mesh is twice as coarse as the others', and neither it nor the phonons' meshes were tested.", "lab_check": "Our Hall coefficients missed their lab check, which was fixed beforehand for equal paths. In 15 nonmagnetic compounds at room temperature, two of them silicides and none an aluminide, the main method's differed from the measured ones by a median 59%, with one sign wrong, and 5 of 14 elements' signs were wrong too. For equal times the compounds' differed by 57%, with no sign wrong. With the phonons' own scattering they differed by 39%, with no sign wrong, in the 14 that gave a value. Most of the measurements are of films or were read off figures, and three doubtful ones were left out. Other studies of three of our worst misses, which we looked for only afterwards, differ from those used by up to tenfold and lie nearer to ours, so these figures may overstate our errors up to twofold.", "series": ["The Cd–Y system: Hall coefficients"], "doubts": ["Some of these results are doubtful; see the notes after them."], "with_the_phonons'_scattering": "Its phonons weren't calculated, so its stability is unchecked too.", "Hall_coefficient_at_295_K_for_assumed_scattering_1e-10_m3_C": {"r²SCAN": {"equal_mean_free_paths": {"field along a": -0.853, "field along b": -0.226, "field along c": 4.1, "mean": 1.01}, "equal_relaxation_times": {"field along a": -1.37, "field along b": -1.31, "field along c": 0.565, "mean": -0.705}}, "PBEsol": {"equal_mean_free_paths": {"field along a": -0.862, "field along b": -0.179, "field along c": 3.55, "mean": 0.837}, "equal_relaxation_times": {"field along a": -1.48, "field along b": -1.34, "field along c": 0.191, "mean": -0.876}}, "LAK": {"equal_mean_free_paths": {"field along a": -0.812, "field along b": -0.162, "field along c": 4.31, "mean": 1.11}, "equal_relaxation_times": {"field along a": -1.26, "field along b": -1.14, "field along c": 0.639, "mean": -0.589}}, "HSE06": {"equal_mean_free_paths": {"field along a": -0.93, "field along b": -0.141, "field along c": 4.13, "mean": 1.02}, "equal_relaxation_times": {"field along a": -1.38, "field along b": -1.3, "field along c": 0.653, "mean": -0.676}}, "r²SCAN with spin–orbit coupling": {"equal_mean_free_paths": {"field along a": -1.0, "field along b": -0.221, "field along c": 3.93, "mean": 0.903}, "equal_relaxation_times": {"field along a": -1.48, "field along b": -1.35, "field along c": 0.231, "mean": -0.868}}}, "its_mean_for_equal_paths": {"sign": "All 5 methods with a value have it positive, though they share that assumption.", "range_across_methods_1e-10_m3_C": 0.273, "as_percent_of_their_mean_size": 28.0, "equal_times_give_the_opposite_sign_in": ["r²SCAN", "PBEsol", "LAK", "HSE06", "r²SCAN with spin–orbit coupling"]}, "by_band_in_r²SCAN_for_equal_paths": {"about": "The bands near the Fermi level, upwards in energy, but for those with next to no part. Two that a screw axis sticks together on a face of the zone count as one.", "bands": [{"percent_of_the_conductivity": 14.6, "part_of_the_mean_Hall_coefficient_1e-10_m3_C": 1.41}, {"percent_of_the_conductivity": 69.7, "part_of_the_mean_Hall_coefficient_1e-10_m3_C": 1.32}, {"percent_of_the_conductivity": 15.7, "part_of_the_mean_Hall_coefficient_1e-10_m3_C": -1.73}]}, "magnetoresistance": {"about": "The rise of the resistivity in a field, in % and to no finer than 0.001, for equal paths. It depends only on the field times the path. A mean is over fields and currents along x, y and z. These values have no lab check.", "transverse_mean": {"r²SCAN": {"100 T nm": 2.1, "1000 T nm": 56.0}, "PBEsol": {"100 T nm": 2.1, "1000 T nm": 57.0}, "LAK": {"100 T nm": 2.1, "1000 T nm": 56.0}, "HSE06": {"100 T nm": 2.1, "1000 T nm": 56.0}, "r²SCAN with spin–orbit coupling": {"100 T nm": 2.0, "1000 T nm": 56.0}}, "longitudinal_mean": {"r²SCAN": {"100 T nm": 0.93, "1000 T nm": 17.0}, "PBEsol": {"100 T nm": 0.96, "1000 T nm": 18.0}, "LAK": {"100 T nm": 0.91, "1000 T nm": 17.0}, "HSE06": {"100 T nm": 0.9, "1000 T nm": 16.0}, "r²SCAN with spin–orbit coupling": {"100 T nm": 0.79, "1000 T nm": 16.0}}, "in_r²SCAN_at_100_T_nm": {"field along x": {"current along x": 1.1, "current along y": 2.9, "current along z": 0.89}, "field along y": {"current along x": 3.5, "current along y": 1.2, "current along z": 0.87}, "field along z": {"current along x": 2.5, "current along y": 1.9, "current along z": 0.45}}}, "Fermi_surface": {"r²SCAN": {"rho_lambda_1e-16_ohm_m2": {"along a": 19.7, "along b": 17.7, "along c": 11.9, "mean": 15.7}, "mean_speed_1e5_m_s": 6.98, "ballistic_conductance_1e15_S_m2": {"(001)": 0.559, "(100)": 0.409, "(010)": 0.429, "(110)": 0.416, "(101)": 0.526, "(011)": 0.548, "(111)": 0.521}}, "PBEsol": {"rho_lambda_1e-16_ohm_m2": {"along a": 19.4, "along b": 17.7, "along c": 11.9, "mean": 15.6}, "mean_speed_1e5_m_s": 6.44, "ballistic_conductance_1e15_S_m2": {"(001)": 0.559, "(100)": 0.415, "(010)": 0.43, "(110)": 0.42, "(101)": 0.528, "(011)": 0.549, "(111)": 0.522}}, "LAK": {"rho_lambda_1e-16_ohm_m2": {"along a": 20.9, "along b": 18.2, "along c": 11.8, "mean": 16.0}, "mean_speed_1e5_m_s": 7.06, "ballistic_conductance_1e15_S_m2": {"(001)": 0.56, "(100)": 0.392, "(010)": 0.418, "(110)": 0.401, "(101)": 0.52, "(011)": 0.547, "(111)": 0.514}}, "HSE06": {"rho_lambda_1e-16_ohm_m2": {"along a": 20.2, "along b": 17.9, "along c": 11.8, "mean": 15.8}, "mean_speed_1e5_m_s": 7.85, "ballistic_conductance_1e15_S_m2": {"(001)": 0.559, "(100)": 0.402, "(010)": 0.425, "(110)": 0.408, "(101)": 0.524, "(011)": 0.548, "(111)": 0.518}}, "r²SCAN with spin–orbit coupling": {"rho_lambda_1e-16_ohm_m2": {"along a": 20.1, "along b": 17.9, "along c": 11.9, "mean": 15.9}, "mean_speed_1e5_m_s": 6.88, "ballistic_conductance_1e15_S_m2": {"(001)": 0.554, "(100)": 0.402, "(010)": 0.422, "(110)": 0.409, "(101)": 0.521, "(011)": 0.544, "(111)": 0.516}}}, "at_0_K": {"Hall_coefficient_1e-10_m3_C": {"r²SCAN": {"equal_mean_free_paths": {"field along a": -0.868, "field along b": -0.286, "field along c": 4.23, "mean": 1.02}, "equal_relaxation_times": {"field along a": -1.41, "field along b": -1.35, "field along c": 0.677, "mean": -0.694}}}, "largest_change_of_a_component_with_finer_meshes_and_sheets_in_r²SCAN": {"equal_mean_free_paths": {"1e-10_m3_C": 0.01, "percent_of_the_largest_component": 0.2}, "equal_relaxation_times": {"1e-10_m3_C": 0.002, "percent_of_the_largest_component": 0.1}}}, "copper_calculated_likewise": {"Hall_coefficient_at_295_K_1e-10_m3_C": {"with_the_phonons'_scattering": {"r²SCAN": -0.399, "PBEsol": -0.389, "RPBE": -0.477}, "equal_mean_free_paths": {"r²SCAN": -0.357, "PBEsol": -0.358, "LAK": -0.35, "HSE06": -0.375}, "equal_relaxation_times": {"r²SCAN": -0.452, "PBEsol": -0.453, "LAK": -0.444, "HSE06": -0.472}}, "transverse_magnetoresistance_at_100_T_nm_percent": {"r²SCAN": 0.027, "PBEsol": 0.027, "LAK": 0.027, "HSE06": 0.028}}, "structure_in_r²SCAN": {"conventional_cell": {"lengths_A": [7.047, 10.9347, 4.8448], "angles_deg": [90.0, 90.0, 90.0]}, "primitive_vectors_A": [[3.5235, -5.4674, 0.0], [3.5235, 5.4674, 0.0], [0.0, 0.0, 4.8448]], "fractional_sites": [["Y", 0.8609, 0.1391, 0.25], ["Y", 0.1391, 0.8609, 0.75], ["Cd", 0.3269, 0.6731, 0.25], ["Cd", 0.6731, 0.3269, 0.75], ["Cd", 0.8076, 0.6234, 0.25], ["Cd", 0.1924, 0.3766, 0.75], ["Cd", 0.3766, 0.1924, 0.25], ["Cd", 0.6234, 0.8076, 0.75]]}, "notes_on_the_results": {"doubts": ["In HSE06 the program warned of a possible lower state, with a gap or unpaired spins, though true metals can get that warning too. None was searched for.", "The mean Hall coefficient's sign depends on the scattering: r²SCAN's for equal paths is the opposite of that for equal times, and so may be wrong.", "In r²SCAN its bands' parts of the mean Hall coefficient for equal paths nearly cancel, so unequal scattering could change even its sign."]}, "run_times": ["r²SCAN relaxation of the crystal, with a search for lower electronic states, in our DFT code (8 atoms): 91 s on 32 vCPUs (AMD EPYC).", "r²SCAN Fermi sheets at 295 K, with their orbits in a magnetic field, in our DFT code (8 atoms): 189 s on 16 vCPUs (AMD EPYC).", "r²SCAN Fermi sheets at 0 K, with their orbits in a magnetic field, in our DFT code, 2 runs (8 atoms): 57 to 63 s each on 16 vCPUs (Intel Xeon).", "PBEsol Fermi sheets at 295 K, with their orbits in a magnetic field, in our DFT code (8 atoms): 136 s on 16 vCPUs (AMD EPYC).", "LAK Fermi sheets at 295 K, with their orbits in a magnetic field, in our DFT code (8 atoms): 290 s on 16 vCPUs (Intel Xeon).", "HSE06 Fermi sheets at 295 K, with their orbits in a magnetic field, in our DFT code (8 atoms): 197 s on 16 vCPUs (AMD EPYC).", "r²SCAN with spin–orbit coupling Fermi sheets at 295 K, with their orbits in a magnetic field, in our DFT code, in which at least one calculation stopped for want of memory: 337 s on 16 vCPUs (Intel Xeon).", "r²SCAN with spin–orbit coupling Fermi sheets at 295 K, with their orbits in a magnetic field, in our DFT code (8 atoms): 183 s on 16 vCPUs (Intel Xeon).", "r²SCAN with spin–orbit coupling Fermi sheets at 295 K, for the sum over their triangles, in our DFT code (8 atoms): 104 s on 16 vCPUs (AMD EPYC)."]}